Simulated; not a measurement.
{"formula": "KAg2MnBr8", "space_group": "P-1", "property": "band gap", "method": {"name": "HSE06, without phonons or spin–orbit coupling", "program": "dft", "known_error": "We have no test on such magnets, and in our tests on 44 magnetic insulators of 3d metals HSE06 missed the measured gap by 0.7 eV on average."}, "notes": ["The least direct gap is taken within one spin.", "HSE06 can hold up moments and open a false gap in a compound that is really a metal, as many with one d electron or a mixed valence are.", "Coordinates of k are in the reciprocal axes of the conventional cell.", "The remaining notes are on the crystal's structure and ground state.", "r²SCAN+U+rVV10 can choose the wrong magnetic order, or give one to a crystal that really has none."], "caution": "Some of these results are doubtful; see the notes after them.", "structure": {"cell": {"a": 6.194, "b": 6.786, "c": 8.756, "alpha": 88.78, "beta": 94.33, "gamma": 102.84}, "sites": [["K", "1a", 0, 0, 0], ["Ag", "2i", -0.0314, 0.4659, 0.7264], ["Mn", "1b", 0, 0, 0.5], ["Br", "2i", 0.2142, 0.8194, 0.7341], ["Br", "2i", 0.271, 0.8928, 0.3083], ["Br", "2i", 0.2559, 0.3518, 0.5679], ["Br", "2i", 0.2957, 0.4579, 0.0863]], "relaxed_in": "r²SCAN+U+rVV10 (U = 1.7 eV on Mn)", "starting_structure": "a calculated one from the Alexandria database"}, "values": {"band_gap_eV": 0.14, "gap_type": "between opposite spins", "valence_top_at": "zone-boundary point k = (0.5, 0, −0.5)", "conduction_bottom_at": "zone-boundary point k = (−0.5, 0.5, 0.5)", "least_direct_gap_eV": 0.48, "least_direct_gap_at": "zone-boundary point k = (0.5, 0, −0.5)", "sizes_of_the_largest_moments_within_atomic_spheres_μB": {"Mn": 4.51, "Ag": 0.18}}, "ground_state": {"method": "r²SCAN+U+rVV10", "program": "dft", "energy_above_hull_meV_per_atom": 62, "band_gap_eV": 0.0, "magnetic_order": "ferromagnetic", "kind_of_order_is_decided_in_this_method": false}, "notes_on_the_results": {"notes": ["The valence top is in the minority spin, and the conduction bottom in the other.", "HSE06's run for the gap ends with other moments than the ground state's: the net moment per formula unit goes from 4.48 to 4.00 μB.", "The remaining notes are on the crystal's structure and ground state.", "The crystal's relaxation moved far from the starting structure.", "The magnetic order is undecided, since the lowest states are too close to rank with confidence.", "The crystal comes out as a metal with its U, which suits insulators: a U favours moments, and an order of charges or orbitals that would open a gap can be missed."]}, "run_times": {"this_property": ["HSE06 single point with band energies, 3 runs (12 atoms, 48 k-points, spin-polarised): from 31 s (bands at 7 k-points) to 98 s (bands at 10 k-points) on 32 vCPUs, summing to 3.8 min.", "PBEsol+U single point, 2 runs (12 atoms, 8 k-points, spin-polarised): 12 to 15 s each on 4 vCPUs (Intel Xeon).", "PBEsol+U search for the lowest filling of the orbitals (12 atoms, 8 k-points, spin-polarised, light settings): 18 s on 4 vCPUs (Intel Xeon).", "Together these used 2.1 vCPU-hours."]}}